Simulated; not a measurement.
{"formula": "C16H13BrN4O4S", "space_group": "P-1", "property": "relaxed structure and formation energy", "method": {"name": "r²SCAN+rVV10", "program": "dft", "known_error": "On molecular and organic crystals with hydrogen in our tests, none with a Hubbard U, it put 14 formation energies 0.1 eV per atom below their measured enthalpies, and made volumes 5% too small, on average. Its competing phases and elements may have used any of our builds. Put on one zero, their energies agreed within 0.13 meV per atom in nine of ten, but about one magnetic run in fifty ended in another state."}, "notes": ["The hull is built from a list of measured and predicted phases of these elements, in the same method. Most of those were relaxed by a learned potential and then loosely by DFT, which in a few left the potential's cell as it was.", "The formation energy leaves out zero-point energy, which matters with so much hydrogen.", "The cohesive energy is relative to free atoms, and not to free molecules.", "An organic compound can lie far above the hull and still keep, since its bonds change only over high barriers.", "The groups are judged by their atoms' distances, and leave out bonds to metals.", "A label such as C1 counts that element's sites, in the structure's order.", "The formation energy is relative to graphite, H₂ molecules, O₂ molecules, N₂ molecules, orthorhombic S₈ and solid Br₂.", "Our list of phases has no other structure of this formula, so none was compared."], "caution": "Some of these results are doubtful; see the notes after them.", "structure": {"cell": {"a": 7.945, "b": 8.944, "c": 12.615, "alpha": 87, "beta": 71.46, "gamma": 74.21}, "sites": [["C", "2i", 0.0793, 0.4817, 0.2573], ["C", "2i", 0.1102, 0.4569, 0.1439], ["C", "2i", 0.1146, 0.6073, 0.296], ["C", "2i", 0.1745, 0.563, 0.0689], ["C", "2i", 0.1792, 0.7159, 0.2211], ["C", "2i", 0.2077, 0.6938, 0.1056], ["C", "2i", 0.2201, 0.8456, 0.264], ["C", "2i", 0.2349, 0.9741, 0.5061], ["C", "2i", 0.2612, 0.0763, 0.6734], ["C", "2i", 0.2796, 0.0904, 0.5595], ["C", "2i", 0.3013, 0.1831, 0.7302], ["C", "2i", 0.2941, 0.961, 0.1847], ["C", "2i", 0.342, 0.2134, 0.5016], ["C", "2i", 0.3644, 0.3027, 0.6704], ["C", "2i", 0.3559, 0.7541, 0.9084], ["C", "2i", 0.3854, 0.3195, 0.5569], ["H", "2i", 0.0846, 0.3566, 0.1138], ["H", "2i", 0.0935, 0.6248, 0.3839], ["H", "2i", 0.2004, 0.5427, 0.9807], ["H", "2i", 0.1933, 0.8801, 0.5574], ["H", "2i", 0.2109, 0.9825, 0.7184], ["H", "2i", 0.2543, 0.0743, 0.2273], ["H", "2i", 0.282, 0.1754, 0.8189], ["H", "2i", 0.2542, 0.7421, 0.8706], ["H", "2i", 0.3576, 0.2238, 0.4133], ["H", "2i", 0.4181, 0.8443, 0.8662], ["H", "2i", 0.4348, 0.4136, 0.5128], ["H", "2i", 0.4441, 0.9216, 0.1486], ["H", "2i", 0.4621, 0.6444, 0.8991], ["O", "2i", 0.0094, 0.039, 0.1154], ["O", "2i", 0.3038, 0.0683, 0.9846], ["O", "2i", 0.3969, 0.393, 0.8284], ["O", "2i", 0.4667, 0.5195, 0.6767], ["N", "2i", 0.1973, 0.8545, 0.3703], ["N", "2i", 0.245, 0.9775, 0.4022], ["N", "2i", 0.2731, 0.7985, 0.0274], ["N", "2i", 0.4122, 0.4128, 0.7288], ["S", "2i", 0.207, 0.983, 0.0712], ["Br", "2i", 0.0138, 0.6601, 0.6379]], "relaxed_in": "r²SCAN+rVV10", "before_relaxation": {"source": "a measured one from the Crystallography Open Database", "space_group": "P-1", "cell": {"a": 8.277, "b": 9.057, "c": 12.687, "alpha": 87.13, "beta": 70.98, "gamma": 75.1}, "sites": [["C", "2i", 0.0825, 0.4884, 0.2578], ["C", "2i", 0.106, 0.4702, 0.1469], ["C", "2i", 0.1199, 0.612, 0.2959], ["C", "2i", 0.1624, 0.5761, 0.0733], ["C", "2i", 0.1808, 0.7205, 0.2217], ["C", "2i", 0.2, 0.7034, 0.109], ["C", "2i", 0.224, 0.8489, 0.2649], ["C", "2i", 0.2363, 0.9752, 0.5055], ["C", "2i", 0.2585, 0.0794, 0.6731], ["C", "2i", 0.2792, 0.0903, 0.5607], ["C", "2i", 0.2966, 0.1855, 0.7294], ["C", "2i", 0.2966, 0.9619, 0.1855], ["C", "2i", 0.3407, 0.2102, 0.5032], ["C", "2i", 0.3572, 0.3016, 0.6703], ["C", "2i", 0.36, 0.7677, 0.9152], ["C", "2i", 0.3806, 0.3163, 0.558], ["H", "2i", 0.0835, 0.3854, 0.1216], ["H", "2i", 0.1044, 0.6231, 0.3713], ["H", "2i", 0.176, 0.5635, 0.9983], ["H", "2i", 0.1978, 0.8961, 0.5472], ["H", "2i", 0.218, 0.999, 0.7116], ["H", "2i", 0.2685, 0.059, 0.225], ["H", "2i", 0.2816, 0.1782, 0.8052], ["H", "2i", 0.2834, 0.7501, 0.8771], ["H", "2i", 0.3549, 0.2187, 0.4276], ["H", "2i", 0.4126, 0.8482, 0.8805], ["H", "2i", 0.4225, 0.3964, 0.5199], ["H", "2i", 0.4243, 0.9256, 0.1554], ["H", "2i", 0.4512, 0.6758, 0.9114], ["O", "2i", 0.0212, 0.043, 0.1242], ["O", "2i", 0.299, 0.0721, 0.9907], ["O", "2i", 0.3865, 0.3959, 0.8268], ["O", "2i", 0.4517, 0.5195, 0.6767], ["N", "2i", 0.201, 0.8553, 0.3701], ["N", "2i", 0.2491, 0.9784, 0.4036], ["N", "2i", 0.2592, 0.8111, 0.0304], ["N", "2i", 0.4002, 0.4145, 0.7289], ["S", "2i", 0.2074, 0.9875, 0.0766], ["Br", "2i", 0.0006, 0.6548, 0.64]]}}, "values": {"formation_energy_eV_per_atom": -0.07, "energy_above_hull_meV_per_atom": 392, "cohesive_energy_eV_per_atom": 4.91, "band_gap_eV": 1.68, "gap_is_direct": false, "least_direct_gap_eV": 1.73, "density_g_per_cm3": 1.78, "volume_Å3_per_atom": 10.48, "magnetic_order": "none", "covalent_groups_of_non_metals_per_formula_unit": {"C16H13BrN4O4S": 1}, "dimensions_of_bonding": 0, "is_polar": false, "nearest_neighbours_Å": {"C–H": 1.08, "O–N": 1.23, "C–N": 1.29, "C–C": 1.38, "O–S": 1.44, "C–Br": 1.9}, "neighbours": {"C1": "2 C at 1.38 and 1.39 Å (121° apart) and 1 Br at 1.90 Å", "C2, C3, C4, C9, C11, C13 and C16": "1 H at 1.08 Å and 2 C at 1.38 to 1.40 Å (C–C–C 118 to 121°)", "C5 and C10": "3 C at 1.40 to 1.46 Å", "C6, C7 and C14": "2 C at 1.39 to 1.50 Å and 1 N at 1.30 to 1.45 Å", "C8": "1 H at 1.09 Å, 1 N at 1.29 Å and 1 C at 1.44 Å (N–C–C 122°)", "C12": "2 H at 1.09 Å (110° apart), 1 C at 1.50 Å and 1 S at 1.76 Å (C–C–S 111°)", "C15": "3 H at 1.09 Å and 1 N at 1.46 Å", "H1, H2, H3, H4, H5, H6, H7, H8, H9, H10, H11, H12 and H13": "1 C at 1.08 to 1.09 Å", "O1 and O2": "1 S at 1.44 Å", "O3 and O4": "1 N at 1.23 Å", "N1 and N2": "1 C at 1.29 to 1.30 Å and 1 N at 1.37 Å (C–N–N 112 to 114°)", "N3": "2 C at 1.40 and 1.46 Å (121° apart) and 1 S at 1.66 Å", "N4": "2 O at 1.23 Å (123° apart) and 1 C at 1.45 Å", "S": "2 O at 1.44 Å (118° apart), 1 N at 1.66 Å and 1 C at 1.76 Å", "Br": "1 C at 1.90 Å"}, "lowest_mixture_of_other_formulas": [{"formula": "C", "share_of_atoms": 0.401}, {"formula": "(NH4)2SO4", "space_group": "Pna2_1", "share_of_atoms": 0.316, "formation_energy_eV_per_atom": -0.92, "structure_is_from": "the Materials Project"}, {"formula": "NH4Br", "space_group": "P-43m", "share_of_atoms": 0.154, "formation_energy_eV_per_atom": -0.6, "structure_is_from": "the Materials Project"}, {"formula": "NH4CH2O2N", "space_group": "Ibam", "share_of_atoms": 0.101, "formation_energy_eV_per_atom": -0.731, "structure_is_from": "the Materials Project"}, {"formula": "N2", "space_group": "P4_2/mnm", "share_of_atoms": 0.015, "formation_energy_eV_per_atom": -0.047, "structure_is_from": "the Materials Project"}, {"formula": "(NH4)2S5", "space_group": "P2_1/c", "share_of_atoms": 0.014, "formation_energy_eV_per_atom": -0.3, "structure_is_from": "the Materials Project"}], "energy_above_that_mixture_meV_per_atom": 392}, "measured": ["Measured at an unlisted temperature: a = 8.277 Å, b = 9.057 Å, c = 12.687 Å, α = 87.13°, β = 70.98° and γ = 75.10° (Shafiq et al., Acta Crystallographica E, 2012; COD 2236549). The relaxed volume is 5.9% smaller. In the measured cell, the relaxed fractional coordinates put every atom but H within 0.19 Å of its measured place, and every H within 0.31 Å. A measured place of H is often rough, above all where it was found with X-rays, which hardly see H and put it too near the atom that it is bonded to."], "notes_on_the_results": {"notes": ["DFT reaches this structure both by itself and after a learned potential has taken the relaxation's first steps. No distortion of lower symmetry was looked for, except any that an order of spins or orbitals brings, so the crystal may be unstable against one.", "Its volume ends 6% smaller than in the measured structure from which it began. The calculation leaves out thermal and zero-point expansion.", "The strongest bonds, judged by their lengths, form separate C₁₆H₁₃O₄N₄SBr groups, and the shortest contact between those is H–H at 2.04 Å. Between atoms other than H it is C–O at 3.08 Å.", "No moments survive from a start with parallel spins.", "The band gap is indirect, from Γ to the zone-boundary point k = (0.5, 0.5, 0.5). The least direct gap lies at a point near k = (0.36, 0.11, −0.19). Here k is in the reciprocal axes of the conventional cell.", "In our tests on crystals of molecules, so narrow a gap in r²SCAN+rVV10 was typically 25 to 40% narrower than HSE06's, which may itself be too narrow."]}, "run_times": {"relaxation_and_ground_state": ["The learned potential PET-MAD, first guess at the structure, which DFT may not use (78 atoms): 72 s on 4 vCPUs (AMD EPYC).", "r²SCAN+rVV10 single point, 2 runs (78 atoms, 12 k-points, spin-polarised): 19 to 30 s each on 16 vCPUs (Intel Xeon).", "r²SCAN+rVV10 relaxation, 4 runs (78 atoms): from 16 s (12 k-points, 2 steps) to 71 s (12 k-points, 15 steps) on 16 vCPUs (Intel Xeon), summing to 3.0 min.", "r²SCAN+rVV10 single point with band energies, 3 runs (78 atoms, 12 k-points): from 28 s (bands at 30 k-points) to 44 s (bands at 67 k-points) on 16 vCPUs (Intel Xeon), summing to 1.9 min.", "Together these used 97 vCPU-minutes."]}}